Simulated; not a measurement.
{"formula": "SrGe2P2", "space_group": "R-3m", "property": "one free layer's structure and bands, and the energy to peel it off the crystal", "method": {"name": "r²SCAN+rVV10, with HSE06 for the gap that is marked so", "program": "dft", "known_error": "In our tests its exfoliation energies lay within the wide scatter of measurements for three crystals and 35% under the one measurement for a fourth, the gaps of 11 monolayers were on average a fifth narrower than tunnelling spectra give on a substrate (which itself narrows them), and the ionisation energies of three dichalcogenides were within 0.15 eV of the usual values on a substrate, so that with the narrow gaps their affinities came out 0.4 to 0.6 eV too large, while wide-gap BN's ionisation energy was 1.5 eV too small. Those tests were all without HSE06."}, "notes": ["Energies are for each Å² that the layer has in the crystal.", "The layer's values leave out spin–orbit coupling.", "The layer was relaxed with about 14 Å of vacuum between its images, keeping its symmetry, and wasn't tested for distortions or unstable vibrations. Its cell is converged to about 0.3% by its stress, with any steps made between relaxations in fixed cells.", "The space group and the ground state are the bulk crystal's, as are the sizes of the errors in the later notes, though their warnings about the method hold for the layer too."], "caution": "Some of these results are doubtful; see the notes after them.", "values": {"exfoliation_energy_meV_per_Å2": 45.9, "exfoliation_energy_meV_per_atom": 120, "layer_band_gap_eV": 0.93, "layer_gap_is_direct": false, "layer_least_direct_gap_eV": 1.5, "layer_valence_top_at": "Γ", "layer_conduction_bottom_at": "M", "layer_band_gap_hse06_eV": 1.23, "layer_ionisation_energy_eV": 4.89, "layer_electron_affinity_eV": 3.96, "layer_magnetic_order": "none", "layer_thickness_between_outermost_nuclei_Å": 6.56, "layer_strain_when_freed_percent": -2.3, "layer_spacing_in_the_crystal_Å": 8.39, "shortest_contact_between_layers_Å": 3.01}, "structure": {"free_layer": {"layer_group_in_its_standard_setting": "p-3m1", "cell": {"a": 3.788, "b": 3.788, "gamma": 120.0}, "columns": ["element", "x", "y", "height_Å"], "atoms": [["Sr", 0.0, 0.0, 0.0], ["Ge", 0.3333, 0.6667, -3.28], ["Ge", 0.6667, 0.3333, 3.28], ["P", 0.6667, 0.3333, -2.072], ["P", 0.3333, 0.6667, 2.072]], "relaxed_in": "r²SCAN+rVV10"}, "bulk_crystal": {"cell": {"a": 3.878, "c": 25.159}, "sites": [["Sr", "3a", 0, 0, 0], ["Ge", "6c", 0, 0, 0.2067], ["P", "6c", 0, 0, 0.4144]], "relaxed_in": "r²SCAN+rVV10", "starting_structure": "a calculated one from the Alexandria database"}}, "ground_state": {"method": "r²SCAN+rVV10", "program": "dft", "energy_above_hull_meV_per_atom": 123, "magnetic_order": "none"}, "notes_on_the_results": {"notes": ["Where the edges lie is less sure than the gap, since other valleys may come close.", "In HSE06, by the DFT code, at the same positions and without spin–orbit coupling, the layer's gap is 1.23 eV, indirect by 0.58 eV. The crystal's gap in HSE06 is 0.05 eV.", "The shortest contact between the crystal's layers is Ge–Ge, which may be partly a chemical bond, unlike those in the van der Waals crystals of our tests.", "The remaining notes are on the crystal's structure and ground state.", "Another structure of this formula, one built by analogy with a form of BaGe₂P₂, in space group P4_2mc, lies 103 meV per atom below the crystal.", "The ground state's bands, in r²SCAN+rVV10, touch or overlap only slightly, and that functional can close a real gap."]}, "run_times": {"this_property": ["r²SCAN+rVV10 single point, 8 runs (5 atoms): from 7 s (64 k-points, cell with vacuum) to 36 s (1,568 k-points) on 4 vCPUs (AMD EPYC), summing to 2.3 min.", "r²SCAN+rVV10 single point (5 atoms, 1,568 k-points): 17 s on 16 vCPUs (AMD EPYC).", "r²SCAN+rVV10 relaxation in a fixed cell, 4 runs (5 atoms, 196 k-points, cell with vacuum, 5 steps): 6 to 8 s each on 16 vCPUs (AMD EPYC), summing to 28 s.", "r²SCAN+rVV10 single point with band energies, 3 runs (5 atoms, 64 k-points, cell with vacuum): from 9 s (bands at 22 k-points) to 11 s (bands at 35 k-points) on 4 vCPUs (AMD EPYC), summing to 31 s.", "HSE06 single point with band energies, 5 runs (5 atoms): from 16 s (98 k-points, bands at 1 k-point, cell with vacuum) to 18 s (196 k-points, bands at 7 k-points) on 16 vCPUs (AMD EPYC), summing to 86 s.", "Together these used 46 vCPU-minutes."]}}